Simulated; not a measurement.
{"formula": "AgS2O6F2", "space_group": "P2_1/c", "property": "band gap and magnetic moments under pressure", "method": {"name": "r²SCAN, from cells of slightly less and more volume with the shape and atoms relaxed, at 0 K", "program": "dft", "known_error": "In our tests of r²SCAN on nine mostly stiff crystals without moments, the gap's dE/d ln V was on average 1.0 eV from the measured one and its dE/dP 7 meV per GPa, though a soft crystal's error per GPa can be many times that, and those tests say nothing of a magnet's slopes."}, "notes": ["The remaining notes are on the crystal's structure and ground state.", "r²SCAN can choose the wrong magnetic order, or give one to a crystal that really has none."], "caution": "Some of these results are doubtful; see the notes after them.", "structure": {"cell": {"a": 10.24, "b": 7.819, "c": 8.965, "beta": 113.46}, "sites": [["Ag", "2a", 0, 0, 0], ["Ag", "2d", 0.5, 0, 0.5], ["S", "4e", 0.1467, 0.2193, 0.3306], ["S", "4e", 0.344, 0.7344, 0.2034], ["O", "4e", 0.0255, 0.2045, 0.174], ["O", "4e", 0.1465, 0.1186, 0.9108], ["O", "4e", 0.2101, 0.6906, 0.6798], ["O", "4e", 0.282, 0.1744, 0.3311], ["O", "4e", 0.3515, 0.6641, 0.0567], ["O", "4e", 0.4709, 0.6641, 0.7957], ["F", "4e", 0.114, 0.0833, 0.4392], ["F", "4e", 0.3585, 0.5747, 0.3134]], "relaxed_in": "r²SCAN", "starting_structure": "a calculated one from the Materials Project"}, "values": {"gap_slope_with_pressure_meV_per_GPa": -27.0, "gap_slope_with_log_volume_eV": 0.47, "least_direct_gap_slope_with_log_volume_eV": 0.32, "log_moment_slope_with_log_volume": 0.03, "hydrostatic_bulk_modulus_GPa": 17.4}, "ground_state": {"method": "r²SCAN", "program": "dft", "energy_above_hull_meV_per_atom": 0, "band_gap_eV": 0.66, "magnetic_order": "ferromagnetic", "kind_of_order_is_decided_in_this_method": false}, "notes_on_the_results": {"notes": ["With 2% less and more volume (steps of 0.02 in ln V), and the shape and atoms relaxed, in the same magnetic order, the pressure changes by +0.37 and −0.33 GPa, which is a bulk modulus of 17.4 GPa. Each 1% of volume changes a by 0.42%, b by 0.30% and c by 0.25%, and the angles too.", "The r²SCAN gap changes by −11 meV when squeezed and by +8 meV when stretched, so dE/d ln V is 0.47 eV and dE/dP is −27.0 meV per GPa.", "The least direct gap changes by −7 meV when squeezed and by +6 meV when stretched, so its dE/d ln V is 0.32 eV and its dE/dP is −18.7 meV per GPa.", "The integral of the spin density's size, which is 0.10 μB per atom, changes by −0.06% when squeezed and by +0.06% when stretched, so d ln m/d ln V is 0.03. The net moment doesn't change.", "A slope of under 1 eV in the volume is within the method's error, so even its sign is unsure.", "The remaining notes are on the crystal's structure and ground state.", "The magnetic order is undecided, since the lowest states are too close to rank with confidence.", "Without a U, the gap in r²SCAN of a compound with moments on an open d shell can be several times too narrow."]}, "run_times": {"this_property": ["r²SCAN relaxation in a fixed cell, 9 runs (44 atoms, 72 k-points, spin-polarised): from 47 s (1 step) to 3.1 min (7 steps) on 16 vCPUs, summing to 17 min.", "r²SCAN single point with band energies, 3 runs (44 atoms, 72 k-points, spin-polarised): from 64 s (bands at 43 k-points) to 79 s (bands at 42 k-points) on 16 vCPUs (AMD EPYC), summing to 3.5 min.", "Together these used 5.5 vCPU-hours."]}}